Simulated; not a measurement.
{"formula": "Na3USn2Se6", "space_group": "C2/m", "property": "refractive index and optical absorption", "method": {"name": "r²SCAN+rVV10 by independent particles, moved to HSE06's gap, without excitons, local fields, phonons or spin–orbit coupling", "program": "dft", "known_error": "We have no test on magnets, and in our tests on 54 other crystals with direct gaps over 1.2 eV, it missed the refractive index measured below the gap by 3% on average."}, "notes": ["In a magnet one shift for all transitions is crude, and those within an ion's own shell, which colour many such crystals, are missing. With uranium, spin–orbit coupling could lower the edge by anything from almost nothing to about 1.2 eV, and no value from this spectrum is corrected for that. If p, d or f levels of uranium form a band edge, spin–orbit coupling mixes them, which can brighten a weak or forbidden transition, though not one that parity forbids, and can shrink the spread between polarisations. r²SCAN+rVV10 misplaces the f levels of uranium, so the transitions from or to them are unreliable.", "Spin–orbit coupling, which is left out, splits a partly filled f shell, and may change the gap and this spectrum markedly.", "The onsets share the error of HSE06's gap. We have no test on such magnets, and in our tests on four magnetic dioxides of actinides HSE06 missed the measured gap by 0.3 eV on average.", "The remaining notes are on the crystal's structure and ground state.", "A partly filled 5f shell has several states in r²SCAN, and a calculation can end in one that is up to 0.1 eV per atom above the lowest, with another gap and another ranking of the magnetic orders.", "The ground state's moments on uranium are the spins alone, without the orbital moments that spin–orbit coupling brings. The real moments on uranium, and their order, may be quite different, or they may vanish.", "r²SCAN puts the filled 5f levels of uranium too high and the empty ones too low, so the real gap may be much wider than r²SCAN's.", "r²SCAN+rVV10 can choose the wrong magnetic order, or give one to a crystal that really has none."], "caution": "Some of these results are doubtful; see the notes after them.", "values": {"refractive_index_at_long_wavelengths": 2.93, "electronic_permittivity": 8.6, "refractive_index_at_589_nm": 3.06, "refractive_index_at_589_nm_by_polarisation": {"perpendicular to the ab plane": 2.78, "at 37° from b": 3.18, "at 37° from a": 3.23}, "birefringence_at_long_wavelengths": 0.508, "birefringence_at_589_nm": 0.45, "abbe_number": null, "onset_of_direct_absorption_at_1_per_μm_eV": 1.35, "onset_above_band_gap_eV": 0.16, "onset_of_direct_absorption_at_10_per_μm_eV": 1.94, "direct_absorption_at_589_nm_per_μm": 13, "efficiency_of_an_ideal_solar_cell_0.5_μm_thick_by_direct_absorption_percent": 28.4}, "structure": {"cell": {"a": 7.346, "b": 12.732, "c": 7.123, "beta": 110.23}, "sites": [["Na", "2a", 0, 0, 0], ["Na", "4g", 0, 0.3261, 0], ["U", "2d", 0, 0.5, 0.5], ["Sn", "4h", 0, 0.1652, 0.5], ["Se", "4i", 0.2655, 0, 0.7317], ["Se", "8j", 0.2343, 0.3436, 0.7337]], "relaxed_in": "r²SCAN+rVV10", "starting_structure": "a calculated one from the Alexandria database"}, "ground_state": {"method": "r²SCAN+rVV10", "program": "dft", "energy_above_hull_meV_per_atom": 4, "magnetic_order": "antiferromagnetic"}, "notes_on_the_results": {"notes": ["Every transition is moved up by 0.50 eV, which makes the least direct gap 1.22 eV, as in HSE06. The band gap in HSE06 is 1.18 eV, and without phonons nothing is absorbed between the two.", "The transition across r²SCAN+rVV10's least direct gap is forbidden or nearly so: its Kane energy 2|p|²/m is under 0.01 eV. The first transition at that point whose mean Kane energy is 1 eV or more lies 2.24 eV higher.", "Some polarisation reaches 1 per μm at 1.33 eV, and at 1.51 eV all of them do, a spread of 0.18 eV. The first polarisation lies at 40° from a and the last perpendicular to the ab plane, 86° apart.", "Up to 8 eV, the mean ε₂, smoothed by 0.1 eV, has peaks of 3.4 at 2.1 eV, 12 at 3.7 eV, 13 at 5.0 eV and 5.4 at 7.7 eV.", "Light of 589 nm lies above the direct gap, so the index there is the real part of a complex one, which we haven't tested and which can change fast with the wavelength. The mean index rises by 0.0226 from 656 to 486 nm, for an Abbe number of 90.8, which doesn't count, since the crystal absorbs at or near those wavelengths.", "Sunlight (AM1.5G) offers 40.8 mA/cm² above the band gap of 1.18 eV, of which a film 500 nm thick on a mirror, with no reflection at its front, absorbs 34.8. With only the radiative loss of a perfect absorber with that gap, a film's efficiency would be 28.4%.", "The remaining notes are on the crystal's structure and ground state.", "The ground state's band edges weren't searched for again with spin–orbit coupling, so its gap with that may be too wide."]}, "run_times": {"this_property": ["HSE06 single point with band energies, 2 runs (24 atoms, 18 k-points, bands at 10 k-points, spin-polarised): 16 to 61 min each on 32 vCPUs (Intel Xeon).", "PBEsol+U single point, 2 runs (24 atoms, 4 k-points, spin-polarised): 22 s to 6.2 min each on 4 vCPUs (Intel Xeon).", "PBEsol+U search for the lowest filling of the orbitals (24 atoms, 4 k-points, spin-polarised, light settings): 6.5 min on 4 vCPUs (Intel Xeon).", "r²SCAN+rVV10 single point with independent-particle optics, 2 runs (24 atoms, 80 k-points, spin-polarised): 4.6 min (1 k-point for the optics, 61 empty bands) and 79 min (137 empty bands, k·p interpolation between the k-points) on 16 vCPUs.", "Together these used 64 vCPU-hours."]}}